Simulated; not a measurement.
{"formula": "YMg2Au", "space_group": "F-43m", "property": "optical response and colour of a metal", "method": {"name": "r²SCAN", "program": "dft", "known_error": "In our tests on 21 metals, its reflectance near 633 nm missed the measured one by 4 percentage points in the median, but by 19 to 28 in copper, TiN and AuAl₂, and in an earlier test by 38 in VN."}, "notes": ["The spectrum is that of independent particles, without local fields or spin–orbit coupling. The free electrons' damping isn't calculated, but taken as 0.1 eV. The transitions between bands are smeared by 0.1 eV, and their lifetimes, which would smooth peaks and dips, are left out.", "A reflectance is a flat surface's at normal incidence, and the colour is that of its mirror reflection in daylight. They and ε are means over polarisations. The film is free-standing and has that mean ε, and the sunlight is AM1.5G. The sphere is far smaller than the wavelength, and a value for a range is a mean over photon energy. The dip is the lowest clear local minimum from 390 to 750 nm, and its place is only rough.", "r²SCAN puts the filled d bands of Au too high, so any transitions from them begin too low, in a true metal by some tenths of an eV.", "The lowest plasmon is taken as the first energy at which ε₁ rises through zero with an ε₂ under 2, or under 5 if that zero is sharp. The strongest peak of energy loss can lie far higher. Over 8 eV ε₁ often grazes zero, so the plasmon can be many eV wide, and another zero could have counted. Its energy hasn't been tested against measurement."], "values": {"unscreened_plasma_energy_of_free_electrons_eV": 3.42, "lowest_plasmon_eV": 12.12, "interband_onset_eV": null, "reflectance_percent": {"450 nm": 46, "550 nm": 35, "633 nm": 47, "650 nm": 51}, "permittivity_at_633_nm": {"ε1": -2.3, "ε2": 9.1}, "dip_in_reflectance": {"wavelength_nm": 540, "reflectance_percent": 34}, "interband_ε2": {"0.5 eV": 30, "0.75 eV": 42, "1 eV": 40, "1.25 eV": 31, "1.5 eV": 26, "2 eV": 8.6, "3 eV": 18, "5 eV": 6.3}, "plasmonic_quality_−ε1/ε2_at_633_nm": 0.26, "colour_CIELAB": {"L*": 68, "a*": 11, "b*": -9, "C*": 14}, "sunlight_absorbed_by_an_opaque_piece_percent": 45, "daylight_through_a_10_nm_film_percent": 43, "absorption_of_a_small_sphere_in_water_um2_per_um3": {"400 to 700 nm": 16, "700 to 1350 nm": 5.4}, "mean_interband_ε2_from_800_to_2500_nm": 36}, "structure": {"cell": {"a": 6.99}, "sites": [["Y", "4a", 0, 0, 0], ["Mg", "4b", 0.5, 0.5, 0.5], ["Mg", "4c", 0.25, 0.25, 0.25], ["Au", "4d", 0.75, 0.75, 0.75]], "relaxed_in": "r²SCAN", "starting_structure": "a calculated one from the Open Quantum Materials Database"}, "ground_state": {"method": "r²SCAN", "program": "dft", "energy_above_hull_meV_per_atom": 95, "magnetic_order": "none"}, "notes_on_the_results": {"notes": ["The mean ε₁ first rises through zero at 0.43 eV, but with an ε₂ of 34 that is too damped to count as a plasmon. The lowest zero that is sharp, or has little loss, is the plasmon at 12.12 eV.", "Up to 8 eV, the mean ε₂ of the transitions between bands has local peaks of 42 at 0.8 eV, 19 at 2.9 eV and 5.3 at 7.0 eV. It is already over 1 at 0.3 eV, the lowest energy that is looked at, so no onset is given. A clear window, in which it stays under 1 just above the plasmon, is looked for only where the plasmon lies under 5 eV.", "Between 0.5 and 5 eV, a small sphere of it in water absorbs with its most prominent peak at 1.99 eV, where its cross-section for each volume is 23 μm² per μm³ and ε is −1.5 + 8.8i. By 5 eV that cross-section has risen further, to 86. The sphere's plasmon needs ε₁ near −3.5 and a small ε₂.", "The remaining notes are on the crystal's structure and ground state.", "Another structure of this formula, one from Alexandria in space group Cmcm, lies 82 meV per atom below the crystal."]}, "run_times": {"this_property": ["r²SCAN single point with independent-particle optics (4 atoms, 9×9×9 k-mesh, 56 bands, k·p interpolation between the k-points): 33 s on 4 vCPUs (Intel Xeon)."]}}